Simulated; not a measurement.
{"formula": "Ba5In4Ga", "space_group": "P4/mmm", "property": "magnetic ground state among collinear orders", "method": {"name": "r²SCAN", "program": "dft", "known_error": "On metals with no moment on V to Ni or in an f shell in our tests, it told rightly whether a magnet has a net moment or is an antiferromagnet in 4 of 7, gave moments to 7 of 18 that have no magnetic order, and made weak magnets' moments several times too large. Its competing phases and elements may have used any of our builds. Put on one zero, their energies agreed within 0.13 meV per atom in nine of ten, but about one magnetic run in fifty ended in another state."}, "notes": ["The moments are spins alone, and a site's is that within a sphere whose radius is about 0.4 of its atom's shortest bond.", "A label such as In1 counts that element's sites, in the structure's order.", "r²SCAN can give a metal moments that are too large, or that the real one lacks, and can choose the wrong order."], "caution": "Some of these results are doubtful; see the notes after them.", "structure": {"cell": {"a": 4.243, "c": 21.352}, "sites": [["Ba", "1a", 0, 0, 0], ["Ba", "2g", 0, 0, 0.203], ["Ba", "2g", 0, 0, 0.4065], ["In", "2h", 0.5, 0.5, 0.1012], ["In", "2h", 0.5, 0.5, 0.3048], ["Ga", "1d", 0.5, 0.5, 0.5]], "relaxed_in": "r²SCAN", "starting_structure": "a calculated one from the Alexandria database"}, "values": {"magnetic_order": "antiferromagnetic", "kind_of_order_is_decided_in_this_method": true, "net_moment_μB_per_formula_unit": 0.0, "site_moments_μB": {"In1": [0.44, -0.44], "In2": [0.44, -0.44], "Ga": [0.58, -0.58]}, "list_of_orders": [{"order": "the ground state's order (spins opposed in all of the Ga–In2 pairs at 4.13 Å, all of the In2–In2 pairs at 4.22 Å and all of the In1–In1 pairs at 4.22 Å)", "energy_meV_per_magnetic_atom": -27}, {"order": "spins opposed in all of the Ga–In2 pairs at 4.13 Å, all of the In2–In2 pairs at 4.22 Å and 4/5 of the In1–In1 pairs at 4.22 Å (0.2 μB on In and 0.5 μB on Ga)", "energy_meV_per_magnetic_atom": -8.0}, {"order": "spins opposed in all of the In2–In2 pairs at 4.22 Å and all of the In1–In1 pairs at 4.22 Å (0.3 μB on In and no moment on Ga)", "energy_meV_per_magnetic_atom": -7.3}, {"order": "no moments", "energy_meV_per_magnetic_atom": 0}]}, "ground_state": {"method": "r²SCAN", "program": "dft", "energy_above_hull_meV_per_atom": 66}, "notes_on_the_results": {"notes": ["By their coarse meshes of k-points, the list's energies can be several meV off.", "Spins are opposed in all of the Ga–In2 pairs at 4.17 Å and in all of the Ga–Ga pairs at 4.24 Å.", "This is the lowest state found from 27 collinear starts. The list's distances and energies, per In or Ga atom, are from rougher runs with fewer k-points, on the structure relaxed from parallel spins. With the two compared states relaxed and with the full k-points, this state lies 27 meV per In or Ga atom below the state without moments."]}}